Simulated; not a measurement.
{"formula": "YF3", "space_group": "Pnma", "property": "dielectric response", "method": {"name": "r²SCAN perturbation theory, at 0 K", "program": "dft", "known_error": "In our tests against measurements, in r²SCAN, electronic permittivities of main-group and closed-shell compounds were typically 4% too high (65 crystals), and static ones under 20 were 4% off (85, mostly measured at room temperature)."}, "notes": ["The indices and the reflectance, at normal incidence, hold well below the gap and above the vibrations, and the polarisability is by Clausius and Mossotti's relation. A single permittivity is a mean over directions, and the single index and the reflectance follow from the mean electronic permittivity. The principal indices are listed lowest first, and the birefringence is their spread.", "Tensors have x along a and y in the plane of a and b, and a Born tensor is that of the atom at its site's listed position, with a row for each direction of the field. An element's sites are numbered in the structure's order.", "The listed frequencies are harmonic, at Γ and transverse, with each degenerate set given once. Stability away from Γ wasn't calculated.", "The remaining notes are on the crystal's structure and ground state.", "The gap of a halide in r²SCAN is typically 25 to 35% too narrow, by our tests."], "structure": {"cell": {"a": 6.376, "b": 6.863, "c": 4.377}, "sites": [["Y", "4c", 0.1311, 0.25, 0.062], ["F", "4c", 0.4774, 0.25, 0.9118], ["F", "8d", 0.1653, 0.5632, 0.8796]], "relaxed_in": "r²SCAN", "starting_structure": "a measured one from the Crystallography Open Database"}, "values": {"static_permittivity": 10.9, "electronic_permittivity": 2.57, "ionic_permittivity": 8.33, "refractive_index": 1.6, "principal_refractive_indices": [1.582, 1.602, 1.621], "birefringence": 0.039, "reflectance_below_the_gap": 0.054, "electronic_polarisability_Å3_per_formula_unit": 3.92, "static_permittivity_tensor": [[9.36, 0, 0], [0, 9.22, 0], [0, 0, 14.1]], "electronic_permittivity_tensor": [[2.63, 0, 0], [0, 2.57, 0], [0, 0, 2.5]], "born_charges_e": [{"site": "Y", "mean": 3.79, "tensor": [[3.93, 0, 0.25], [0, 3.82, 0], [0.13, 0, 3.61]]}, {"site": "F1", "mean": -1.25, "tensor": [[-1.42, 0, 0.23], [0, -0.75, 0], [0.25, 0, -1.59]]}, {"site": "F2", "mean": -1.27, "tensor": [[-1.25, 0.02, 0.23], [0.02, -1.54, 0.31], [0.26, 0.32, -1.01]]}], "infrared_active_frequencies_cm-1": [135, 173, 216, 231, 240, 254, 262, 275, 305, 320, 329, 364, 389, 401, 434, 485], "permittivity_that_each_adds": [2.8, 0.01, 1.45, 0.5, 0.03, 1.45, 0.75, 0.0, 0.3, 0.16, 0.29, 0.44, 0.12, 0.0, 0.03, 0.01], "other_optical_frequencies_cm-1": [119, 123, 138, 143, 150, 165, 170, 193, 195, 202, 219, 220, 243, 262, 269, 272, 293, 310, 336, 340, 342, 345, 365, 366, 367, 388, 414, 438, 510], "highest_polar_longitudinal_frequency_cm-1": 526}, "measured": ["Measured: electronic permittivity 2.289 (along a, 295 K, polarized infrared reflectance).", "Measured: electronic permittivity 2.397 (along b, 295 K, polarized infrared reflectance).", "Measured: electronic permittivity 2.453 (along c, 295 K, polarized infrared reflectance).", "Measured: highest zone-centre phonon 514 cm⁻¹ (295 K, polarized Raman).", "Measured: refractive index 1.46 (at 2500 nm).", "Measured: static permittivity 9.723 (along b, 295 K, polarized infrared reflectance).", "Measured: static permittivity 15.8 (along c, 295 K, polarized infrared reflectance)."], "ground_state": {"method": "r²SCAN", "program": "dft", "energy_above_hull_meV_per_atom": 0, "magnetic_order": "none"}, "notes_on_the_results": {"notes": ["Of the 8.33 that the ions add to the mean permittivity, 2.80 comes from the vibration at 135 cm⁻¹ (kinetic energy 73% F and 27% Y), 1.45 from that at 216 cm⁻¹ (73% F and 27% Y) and 1.45 from that at 254 cm⁻¹ (72% F and 28% Y). The polar vibrations' mean frequency, weighted by what each adds and taken over inverse squares, is 186 cm⁻¹.", "The lowest optical vibration's kinetic energy is 89% Y and 11% F, and the highest one's 98% F.", "The structure's symmetry forbids piezoelectricity."]}, "run_times": {"this_property": ["r²SCAN DFPT Γ-point phonons, permittivity and Born charges with their ground state (16 atoms, 48 k-points): 4.9 min on 16 vCPUs (Intel Xeon)."]}}